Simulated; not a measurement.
{"formula": "CuMgP2O7", "space_group": "P-1", "property": "magnetic ground state among collinear orders", "method": {"name": "r²SCAN+U (U = 3 eV on Cu)", "program": "dft", "known_error": "It can choose the wrong order, or give one to a crystal that really has none, and on three antiferromagnets of divalent Cu in our tests, r²SCAN with a U made the strongest coupling 1.3 to 1.9 times the measured one. Its competing phases and elements may have used one too. Put on one zero, their energies agreed within 0.13 meV per atom in nine of ten, but about one magnetic run in fifty ended in another state."}, "notes": ["The moments are spins alone, and a site's is that within a sphere whose radius is about 0.4 of its atom's shortest bond.", "A label such as O2 counts that element's sites, in the structure's order.", "In our tests on ten oxides and oxychlorides of divalent Cu, the gap in r²SCAN with a U missed measured ones by 0.4 eV on average, and was from 1.0 too narrow to 0.4 too wide."], "caution": "Some of these results are doubtful; see the notes after them.", "values": {"magnetic_order": "antiferromagnetic", "kind_of_order_is_decided_in_this_method": true, "net_moment_μB_per_formula_unit": 0.0, "site_moments_μB": {"Cu": [0.75, -0.75], "O2": [0.04, -0.04], "O3": [0.04, -0.04], "O6": [0.05, -0.05]}, "list_of_orders": [{"order": "the ground state's order (spins opposed in none of the Cu–Cu pairs at 3.93 Å, none at 4.86 Å, all at 5.07 Å and none at 5.20 Å)", "energy_meV_per_magnetic_atom": -5.6}, {"order": "spins opposed in all of the Cu–Cu pairs at 3.93 Å, none at 4.86 Å, all at 5.07 Å and none at 5.20 Å", "energy_meV_per_magnetic_atom": -5.6}, {"order": "spins opposed in all of the Cu–Cu pairs at 3.93 Å, none at 4.86 Å, all at 5.07 Å and all at 5.20 Å", "energy_meV_per_magnetic_atom": -5.6}, {"order": "spins opposed in none of the Cu–Cu pairs at 3.93 Å, none at 4.86 Å, all at 5.07 Å and all at 5.20 Å", "energy_meV_per_magnetic_atom": -5.6}, {"order": "parallel spins", "energy_meV_per_magnetic_atom": 0}]}, "structure": {"cell": {"a": 5.339, "b": 6.343, "c": 7.41, "alpha": 81.46, "beta": 88.09, "gamma": 71.79}, "sites": [["Cu", "2i", 0.2275, 0.3399, 0.3178], ["Mg", "2i", 0.169, 0.8424, 0.8538], ["P", "2i", 0.2699, 0.3029, 0.8788], ["P", "2i", 0.3213, 0.8099, 0.411], ["O", "2i", 0.1008, 0.1513, 0.9283], ["O", "2i", 0.1024, 0.5484, 0.8224], ["O", "2i", 0.1478, 0.0453, 0.331], ["O", "2i", 0.2011, 0.6297, 0.3912], ["O", "2i", 0.4062, 0.2288, 0.6935], ["O", "2i", 0.4063, 0.805, 0.6082], ["O", "2i", 0.4726, 0.2809, 0.0221]], "relaxed_in": "r²SCAN+U (U = 3 eV on Cu)", "starting_structure": "a calculated one from the Materials Project"}, "ground_state": {"method": "r²SCAN+U", "program": "dft", "energy_above_hull_meV_per_atom": 0}, "notes_on_the_results": {"notes": ["By their coarse meshes of k-points, the list's energies can be several meV off.", "Learned potentials relaxed some other structures of this formula and put them higher, and DFT didn't calculate them, so one may still be lower.", "Spins are parallel out to 4.86 Å, and opposed in all of the Cu–Cu pairs at 5.07 Å and in none at 5.20 Å. The spins form alternating (1 −1 2) layers, 2.4 Å apart.", "This is the lowest state found from 17 collinear starts. The list's distances and energies, per Cu, are from rougher runs with fewer k-points, on the structure relaxed from parallel spins. With the full k-points, and relaxed only where that promised a gain, this state lies 5.6 meV per Cu below parallel spins. Relaxing this order promised next to no gain, so its structure is the one to which the parallel start relaxed. The list leaves out further states, from −3.3 up.", "The electrons with a U may settle in several states, and this is the lowest that a search found in this cell."]}}